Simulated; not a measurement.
{"formula": "CuTaNbS4", "space_group": "P3m1", "property": "electric field gradients and quadrupole couplings", "method": {"name": "r²SCAN+rVV10", "program": "dft", "known_error": "In our tests on 74 crystals, 83 quadrupole couplings of various elements lay typically 10% from the measured ones, and within 25% four times in five, though small ones can be far off."}, "notes": ["The gradients are for atoms at rest. Vzz is the tensor's principal value of largest size. A coupling is the size of eQVzz/h, for the isotope's tabulated quadrupole moment Q (Stone, IAEA, INDC(NDS)-0833, 2021). A site's number counts its element's sites in the structure's order.", "Spin–orbit coupling is left out, which can move the gradients at and beside Ta. In our tests it moved some heavy elements' by next to nothing, and Bi's in Bi₂Se₃ by over half."], "caution": "Some of these results are doubtful; see the notes after them.", "structure": {"cell": {"a": 3.358, "c": 12.668}, "sites": [["Cu", "1a", 0, 0, 0], ["Ta", "1b", "1/3", "2/3", 0.2951], ["Nb", "1a", 0, 0, 0.7744], ["S", "1a", 0, 0, 0.1723], ["S", "1a", 0, 0, 0.414], ["S", "1b", "1/3", "2/3", 0.6543], ["S", "1b", "1/3", "2/3", 0.9015]], "relaxed_in": "r²SCAN+rVV10", "starting_structure": "a calculated one, made by putting other elements into a structure from the Materials Project or the Crystallography Open Database and relaxing it with the learned potential PET-OMat"}, "values": {"sites": {"Cu": {"Vzz_1e21_V_per_m2": -4.07, "asymmetry": 0.0, "Vzz_axis": "along c (towards a neighbouring S)", "isotope": "63Cu", "quadrupole_coupling_size_MHz": 21.7, "highest_NQR_line_MHz": 10.8}, "Ta": {"Vzz_1e21_V_per_m2": -10.8, "asymmetry": 0.0, "isotope": "181Ta", "quadrupole_coupling_size_MHz": 829, "highest_NQR_line_MHz": 178}, "Nb": {"Vzz_1e21_V_per_m2": -1.23, "asymmetry": 0.0, "isotope": "93Nb", "quadrupole_coupling_size_MHz": 9.55, "highest_NQR_line_MHz": 1.59}, "S1": {"Vzz_1e21_V_per_m2": 1.32, "asymmetry": 0.0, "isotope": "33S", "quadrupole_coupling_size_MHz": 2.22, "highest_NQR_line_MHz": 1.11}, "S2": {"Vzz_1e21_V_per_m2": -2.32, "asymmetry": 0.0, "isotope": "33S", "quadrupole_coupling_size_MHz": 3.9, "highest_NQR_line_MHz": 1.95}, "S3": {"Vzz_1e21_V_per_m2": -3.79, "asymmetry": 0.0, "isotope": "33S", "quadrupole_coupling_size_MHz": 6.37, "highest_NQR_line_MHz": 3.18}, "S4": {"Vzz_1e21_V_per_m2": -0.52, "asymmetry": 0.0, "isotope": "33S", "quadrupole_coupling_size_MHz": 0.873, "highest_NQR_line_MHz": 0.436}}}, "ground_state": {"method": "r²SCAN+rVV10", "program": "dft", "energy_above_hull_meV_per_atom": 32, "magnetic_order": "none"}, "notes_on_the_results": {"notes": ["By Löwdin's projections, Cu's d orbitals hold 9.75 electrons, and dxy + dx²−y² − (dxz + dyz)/2 − dz² is +0.07, with z along the axis of Vzz. These counts move charge from anions to cations, so they compare only between sites with like neighbours, and to about 0.03 electron. A positive imbalance makes Vzz more positive, but uneven p orbitals, which aren't counted, often outweigh it.", "At Ta, Nb, S1, S2, S3 and S4, a coarser mesh of k-points may change the gradient by up to a quarter, or by 0.04 × 10²¹ V/m² where it is small."]}, "run_times": {"this_property": ["r²SCAN+rVV10 single point with electric field gradients, 2 runs (7 atoms): 11 s (1,805 k-points) and 21 s (4,032 k-points) on 16 vCPUs (AMD EPYC).", "r²SCAN+rVV10 single point (7 atoms, 900 k-points, spin-polarised): 35 s on 16 vCPUs (AMD EPYC).", "Together these used 18 vCPU-minutes."]}}